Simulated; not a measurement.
{"material": "amorphous B₀.₈Ta₀.₂O₁.₇ on Ga₂AsP", "family": "amorphous insulators on silicon, germanium and other cubic channels", "design": {"channel": "Ga2AsP", "host": "B", "guest": "Ta", "share": 0.2, "nitrogen": 0}, "what": "one periodic stack of amorphous B₀.₈Ta₀.₂O₁.₇ and Ga₂AsP(001), with two interfaces", "formula": "Ga48Ta11As20B43O104P20", "method": "A stack is periodic, with two abrupt interfaces on Ga₂AsP(001), and has no native oxide, interlayer, hydrogen or fixed charge. Both of the channel's faces end in Ga. The insulator has just enough extra anions to take the electrons of the faces' cut bonds. The channel is an unstrained, ordered cell of eight atoms, and not a random alloy. The insulator was melted and quenched between the faces by the learned potential PET-MAD, with every mass set to 25 u, under restraints that keep the channel whole, its back bonds free of anions, the anions apart and the film unpolarised. Then r²SCAN relaxed it for up to about eight steps at one k-point, with the channel's inner planes held, and lined up the two sides by the potentials at their atoms. The insulator's edges are medians over 6 cells of the glass alone, which PET-MAD quenched and r²SCAN relaxed. They are from PBE0 with 1/ε∞ of exact exchange, in one snapshot of PET-MAD's zero-point and 300 K vibrations. The channel's edges are HSE06's at r²SCAN's lattice, with the valence edge raised as spin–orbit coupling raises r²SCAN's. The code is our DFT code, but for the channel's lattice and spin–orbit shift and the glass's ε∞, which are VASP's.", "check_against_measurements": {"summary": "This method failed its check, against internal photoemission from one group on 12 channels and photoemission from seven groups on silicon. Between channels, a change in the insulator's conduction edge over the channel's valence edge was 0.68 eV off (root mean square), where 0.5 was allowed and predicting no change gives 0.70. A change of insulator was 0.69 eV off for electrons, against 0.64, and 0.87 for holes, against 0.92. Without silica, both were about twice as far off as predicting no change. Against internal photoemission, the conduction edges of insulators other than silica lay 0.5 eV too low on silicon, on average, and 0.5 eV too high on germanium. Barriers for holes were 0.7 eV too high on average, and Al₂O₃'s and HfO₂'s on silicon 0.9 to 2.3 eV too high. Nine of the alloy channels weren't compared, SiGe among them. The channel's gap, which the barrier for electrons subtracts, is unchecked, as are the density, the permittivity and the bonds.", "properties": {}}, "caveats": ["The potential feels no long-range field, and it sets where the ions near the interface end up, and so the interface's dipole. Melting eight pairs again in r²SCAN moved their mean barriers by up to 0.7 eV, and the standard errors leave that out.", "A stack has a gap if r²SCAN gives it over 0.3 eV at its one k-point. The others are averaged in, and the mean is unsound if they are the majority.", "By our own rule, a cell is partly crystallised if its cations' strongest Bragg peak is over half a perfect crystal's. Glassy ones have 0.15 to 0.4 of it, and some lie between.", "The hybrid's gaps of these glasses can miss those of real films by about 2 eV either way. Silica's is 9.9 eV against a measured 8.9 (Afanas'ev and Stesmans, 2000)."], "this_stack": {"electron_barrier_ev": 1.277, "hole_barrier_ev": 4.435, "r2scan_gap_at_one_k_point_ev": 1.68}, "mean_of_all_stacks": {"electron_barrier_ev": 1.76, "hole_barrier_ev": 3.953, "percent_with_a_gap": 100.0}, "partly_crystallised": false, "strongest_bragg_peak_of_the_cations": 0.151, "mean_atom_of_the_channel_faces": {"bonds_to_insulator_anions": 2.125, "bonds_to_insulator_cations": 0.188, "bonds_along_the_face": 0.0, "share_with_under_four_bonds": 0.0}, "largest_force_left_ev_angstrom": 0.235, "quench_ps": 14.1, "structure_from_learned_potential": {"lattice_angstrom": [[11.115, 0.0, 0.0], [0.0, 11.115, 0.0], [0.0, 0.0, 33.1]], "sites_fractional": [["Ga", 0.0439, 0.0161, 0.4234], ["Ga", 0.243, 0.256, 0.4132], ["Ga", 0.0124, 0.5024, 0.4129], ["Ga", 0.2218, 0.7384, 0.4162], ["Ga", 0.5227, 0.0117, 0.421], ["Ga", 0.7459, 0.2544, 0.4113], ["Ga", 0.466, 0.4389, 0.428], ["Ga", 0.7669, 0.7586, 0.4268], ["P", 0.1255, 0.3774, 0.3716], ["As", 0.3741, 0.1148, 0.3786], ["P", 0.1211, 0.8768, 0.3749], ["As", 0.379, 0.6159, 0.3848], ["P", 0.6131, 0.3762, 0.3771], ["As", 0.8886, 0.1216, 0.3794], ["P", 0.6354, 0.8748, 0.3808], ["As", 0.8604, 0.6174, 0.3774], ["Ga", 0.0029, 0.2482, 0.3344], ["Ga", 0.2457, 0.9972, 0.3348], ["Ga", 0.9953, 0.746, 0.3362], ["Ga", 0.2533, 0.5063, 0.3357], ["Ga", 0.4999, 0.2437, 0.3358], ["Ga", 0.7505, 0.0013, 0.3369], ["Ga", 0.5047, 0.7472, 0.3397], ["Ga", 0.7373, 0.4967, 0.3347], ["P", 0.125, 0.125, 0.2938], ["As", 0.375, 0.375, 0.2938], ["P", 0.125, 0.625, 0.2938], ["As", 0.375, 0.875, 0.2938], ["P", 0.625, 0.125, 0.2938], ["As", 0.875, 0.375, 0.2938], ["P", 0.625, 0.625, 0.2938], ["As", 0.875, 0.875, 0.2938], ["Ga", 0.0044, 0.0, 0.2519], ["Ga", 0.2456, 0.25, 0.2519], ["Ga", 0.0044, 0.5, 0.2519], ["Ga", 0.2456, 0.75, 0.2519], ["Ga", 0.5044, 0.0, 0.2519], ["Ga", 0.7456, 0.25, 0.2519], ["Ga", 0.5044, 0.5, 0.2519], ["Ga", 0.7456, 0.75, 0.2519], ["P", 0.125, 0.375, 0.2099], ["As", 0.375, 0.125, 0.2099], ["P", 0.125, 0.875, 0.2099], ["As", 0.375, 0.625, 0.2099], ["P", 0.625, 0.375, 0.2099], ["As", 0.875, 0.125, 0.2099], ["P", 0.625, 0.875, 0.2099], ["As", 0.875, 0.625, 0.2099], ["Ga", 0.0044, 0.25, 0.1679], ["Ga", 0.2456, 0.0, 0.1679], ["Ga", 0.0044, 0.75, 0.1679], ["Ga", 0.2456, 0.5, 0.1679], ["Ga", 0.5044, 0.25, 0.1679], ["Ga", 0.7456, 0.0, 0.1679], ["Ga", 0.5044, 0.75, 0.1679], ["Ga", 0.7456, 0.5, 0.1679], ["P", 0.125, 0.125, 0.1259], ["As", 0.375, 0.375, 0.1259], ["P", 0.125, 0.625, 0.1259], ["As", 0.375, 0.875, 0.1259], ["P", 0.625, 0.125, 0.1259], ["As", 0.875, 0.375, 0.1259], ["P", 0.625, 0.625, 0.1259], ["As", 0.875, 0.875, 0.1259], ["Ga", 0.0035, 0.0027, 0.0849], ["Ga", 0.2424, 0.2527, 0.0834], ["Ga", 0.0078, 0.4991, 0.0839], ["Ga", 0.2517, 0.7433, 0.085], ["Ga", 0.5021, 0.0027, 0.0844], ["Ga", 0.746, 0.2502, 0.0835], ["Ga", 0.509, 0.4966, 0.0825], ["Ga", 0.7454, 0.7473, 0.0836], ["P", 0.1276, 0.3782, 0.0411], ["As", 0.3746, 0.1294, 0.0405], ["P", 0.1296, 0.8727, 0.0467], ["As", 0.3824, 0.625, 0.0412], ["P", 0.6291, 0.3721, 0.0396], ["As", 0.8823, 0.1323, 0.0431], ["P", 0.6194, 0.8747, 0.0444], ["As", 0.8747, 0.6178, 0.0422], ["Ga", 0.9857, 0.2748, 0.9984], ["Ga", 0.2576, 0.9831, 0.0051], ["Ga", 0.9944, 0.7646, 0.0077], ["Ga", 0.2656, 0.4898, 0.0002], ["Ga", 0.5172, 0.2385, 0.9978], ["Ga", 0.7513, 0.9981, 0.0084], ["Ga", 0.4934, 0.7654, 0.9988], ["Ga", 0.7709, 0.4765, 0.9961], ["B", 0.0634, 0.929, 0.8767], ["O", 0.1271, 0.3871, 0.9452], ["O", 0.4806, 0.2142, 0.7123], ["O", 0.3423, 0.0707, 0.8138], ["O", 0.9677, 0.4337, 0.4595], ["B", 0.0488, 0.1791, 0.7946], ["O", 0.1566, 0.5117, 0.8878], ["B", 0.2919, 0.8787, 0.9452], ["O", 0.5043, 0.5738, 0.7497], ["O", 0.6616, 0.7229, 0.6496], ["B", 0.026, 0.3973, 0.4932], ["O", 0.818, 0.5825, 0.6472], ["O", 0.1817, 0.6836, 0.6003], ["B", 0.5542, 0.564, 0.5789], ["B", 0.8582, 0.9874, 0.6885], ["B", 0.0227, 0.8717, 0.6441], ["O", 0.0878, 0.6451, 0.4365], ["Ta", 0.6387, 0.2127, 0.8214], ["B", 0.378, 0.2982, 0.6046], ["B", 0.6468, 0.0605, 0.9452], ["O", 0.9339, 0.1952, 0.8082], ["O", 0.0991, 0.2992, 0.4956], ["B", 0.8322, 0.5004, 0.7709], ["B", 0.8957, 0.2901, 0.8313], ["O", 0.0357, 0.6651, 0.506], ["B", 0.5374, 0.7892, 0.8404], ["O", 0.0692, 0.1123, 0.7616], ["O", 0.1392, 0.9099, 0.646], ["O", 0.0146, 0.4613, 0.5288], ["Ta", 0.3264, 0.7214, 0.5758], ["O", 0.2794, 0.6732, 0.7521], ["O", 0.1137, 0.0961, 0.5132], ["Ta", 0.1428, 0.3976, 0.8457], ["O", 0.0249, 0.9438, 0.4707], ["O", 0.172, 0.4855, 0.8011], ["O", 0.212, 0.5739, 0.9558], ["O", 0.1346, 0.1549, 0.4433], ["O", 0.4575, 0.7919, 0.7007], ["O", 0.3334, 0.3571, 0.4411], ["Ta", 0.4269, 0.7386, 0.7545], ["B", 0.5743, 0.5076, 0.5043], ["O", 0.995, 0.7705, 0.623], ["O", 0.3753, 0.1274, 0.8961], ["O", 0.3592, 0.8751, 0.5923], ["O", 0.0743, 0.8147, 0.8638], ["O", 0.2889, 0.8098, 0.9118], ["O", 0.6995, 0.0564, 0.8326], ["O", 0.5362, 0.4284, 0.4773], ["O", 0.3453, 0.0719, 0.7418], ["O", 0.8017, 0.3938, 0.752], ["B", 0.08, 0.972, 0.5082], ["O", 0.647, 0.8113, 0.7409], ["O", 0.2714, 0.7455, 0.8437], ["B", 0.5877, 0.2048, 0.7327], ["Ta", 0.8767, 0.855, 0.9358], ["O", 0.1456, 0.2296, 0.8149], ["O", 0.7375, 0.964, 0.6869], ["B", 0.9985, 0.0295, 0.7417], ["O", 0.596, 0.1443, 0.7688], ["O", 0.9615, 0.9559, 0.8984], ["O", 0.7399, 0.5557, 0.7933], ["O", 0.6975, 0.5604, 0.9562], ["O", 0.1455, 0.2495, 0.8916], ["B", 0.9781, 0.8084, 0.7356], ["Ta", 0.5992, 0.943, 0.5156], ["B", 0.004, 0.6861, 0.4667], ["O", 0.3856, 0.3844, 0.9787], ["Ta", 0.4344, 0.022, 0.6103], ["B", 0.3631, 0.0137, 0.7774], ["O", 0.5449, 0.4991, 0.5445], ["O", 0.9801, 0.9492, 0.542], ["O", 0.6256, 0.1113, 0.9831], ["O", 0.5192, 0.7072, 0.8088], ["O", 0.3965, 0.428, 0.9074], ["O", 0.1252, 0.1002, 0.6793], ["B", 0.7637, 0.3481, 0.7156], ["Ta", 0.109, 0.5992, 0.7586], ["O", 0.3182, 0.3357, 0.8482], ["O", 0.8712, 0.3668, 0.9763], ["O", 0.4546, 0.6262, 0.5932], ["O", 0.4689, 0.4945, 0.8447], ["B", 0.712, 0.6187, 0.6323], ["O", 0.5205, 0.0112, 0.5598], ["O", 0.3245, 0.3938, 0.6059], ["B", 0.1493, 0.7562, 0.8372], ["O", 0.3005, 0.0428, 0.6447], ["Ta", 0.571, 0.5239, 0.7979], ["B", 0.7046, 0.1532, 0.4702], ["B", 0.4212, 0.3616, 0.9402], ["O", 0.8743, 0.8821, 0.9943], ["O", 0.6739, 0.806, 0.4726], ["O", 0.929, 0.933, 0.6606], ["B", 0.3668, 0.1745, 0.7202], ["O", 0.9725, 0.3766, 0.8445], ["B", 0.165, 0.4959, 0.9293], ["B", 0.8708, 0.9223, 0.5426], ["O", 0.6584, 0.5625, 0.6008], ["O", 0.6361, 0.1314, 0.4345], ["O", 0.8555, 0.7899, 0.7359], ["O", 0.4603, 0.7981, 0.8716], ["B", 0.1138, 0.1824, 0.4853], ["O", 0.9012, 0.06, 0.7188], ["O", 0.0029, 0.7558, 0.9515], ["O", 0.0334, 0.9132, 0.7464], ["B", 0.1091, 0.2714, 0.9311], ["O", 0.3963, 0.8953, 0.7769], ["B", 0.6777, 0.6744, 0.9448], ["B", 0.7604, 0.8353, 0.757], ["B", 0.2434, 0.817, 0.4987], ["B", 0.6241, 0.7215, 0.4983], ["O", 0.6432, 0.6044, 0.4906], ["B", 0.3394, 0.7828, 0.8758], ["O", 0.0993, 0.7105, 0.8039], ["O", 0.1483, 0.0146, 0.8658], ["O", 0.6847, 0.2553, 0.714], ["O", 0.778, 0.906, 0.7897], ["O", 0.9926, 0.4907, 0.6692], ["O", 0.4923, 0.9722, 0.474], ["O", 0.0478, 0.7174, 0.7221], ["B", 0.4016, 0.4147, 0.8659], ["O", 0.3686, 0.8631, 0.979], ["O", 0.5417, 0.9643, 0.6473], ["O", 0.9938, 0.6214, 0.5738], ["O", 0.7022, 0.0759, 0.5015], ["O", 0.7451, 0.9849, 0.9472], ["O", 0.5573, 0.7716, 0.5287], ["O", 0.0601, 0.1923, 0.9565], ["O", 0.5793, 0.74, 0.9539], ["Ta", 0.6142, 0.846, 0.6831], ["O", 0.176, 0.8907, 0.5214], ["O", 0.1448, 0.4796, 0.7181], ["O", 0.5806, 0.3591, 0.7927], ["O", 0.5805, 0.077, 0.9122], ["O", 0.7659, 0.7372, 0.9209], ["Ta", 0.2563, 0.1405, 0.8577], ["B", 0.0755, 0.4233, 0.6902], ["O", 0.7775, 0.2494, 0.4662], ["B", 0.7034, 0.9396, 0.8208], ["O", 0.4935, 0.2592, 0.9384], ["O", 0.9002, 0.7394, 0.458], ["O", 0.9449, 0.5439, 0.7689], ["O", 0.4362, 0.1961, 0.6029], ["O", 0.3016, 0.721, 0.5208], ["B", 0.056, 0.6924, 0.5991], ["B", 0.1627, 0.2149, 0.6899], ["O", 0.638, 0.8569, 0.8414], ["O", 0.5363, 0.2318, 0.8653], ["O", 0.2115, 0.9683, 0.952], ["O", 0.7761, 0.2981, 0.8393], ["B", 0.8716, 0.4867, 0.6656], ["O", 0.2753, 0.2394, 0.7036], ["O", 0.2669, 0.8255, 0.4592], ["B", 0.4986, 0.1697, 0.9028], ["B", 0.1865, 0.0177, 0.6575], ["B", 0.0141, 0.5809, 0.5353], ["O", 0.0801, 0.3025, 0.683], ["O", 0.8008, 0.3952, 0.6798], ["O", 0.7613, 0.895, 0.5463]]}, "structure_after_r2scan": {"lattice_angstrom": [[11.115, 0.0, 0.0], [0.0, 11.115, 0.0], [0.0, 0.0, 33.1]], "sites_fractional": [["Ga", 0.0396, 0.0168, 0.4215], ["Ga", 0.2463, 0.2595, 0.4138], ["Ga", 0.0063, 0.5094, 0.412], ["Ga", 0.2196, 0.7421, 0.4184], ["Ga", 0.5238, 0.0185, 0.4205], ["Ga", 0.748, 0.2589, 0.4096], ["Ga", 0.4684, 0.4457, 0.4249], ["Ga", 0.775, 0.767, 0.4297], ["P", 0.1242, 0.3803, 0.3734], ["As", 0.375, 0.1185, 0.3782], ["P", 0.1227, 0.8776, 0.3751], ["As", 0.3767, 0.6209, 0.3856], ["P", 0.615, 0.3791, 0.3754], ["As", 0.8884, 0.1244, 0.3785], ["P", 0.6361, 0.876, 0.3823], ["As", 0.86, 0.6273, 0.3769], ["Ga", 0.0051, 0.2505, 0.3342], ["Ga", 0.2469, 0.9989, 0.3347], ["Ga", 0.9983, 0.7485, 0.3356], ["Ga", 0.2525, 0.5076, 0.3362], ["Ga", 0.5015, 0.2447, 0.3352], ["Ga", 0.7494, 0.0015, 0.337], ["Ga", 0.5057, 0.7487, 0.3398], ["Ga", 0.7401, 0.5, 0.3343], ["P", 0.125, 0.125, 0.2938], ["As", 0.375, 0.375, 0.2938], ["P", 0.125, 0.625, 0.2938], ["As", 0.375, 0.875, 0.2938], ["P", 0.625, 0.125, 0.2938], ["As", 0.875, 0.375, 0.2938], ["P", 0.625, 0.625, 0.2938], ["As", 0.875, 0.875, 0.2938], ["Ga", 0.0044, 0.0, 0.2519], ["Ga", 0.2456, 0.25, 0.2519], ["Ga", 0.0044, 0.5, 0.2519], ["Ga", 0.2456, 0.75, 0.2519], ["Ga", 0.5044, 0.0, 0.2519], ["Ga", 0.7456, 0.25, 0.2519], ["Ga", 0.5044, 0.5, 0.2519], ["Ga", 0.7456, 0.75, 0.2519], ["P", 0.125, 0.375, 0.2099], ["As", 0.375, 0.125, 0.2099], ["P", 0.125, 0.875, 0.2099], ["As", 0.375, 0.625, 0.2099], ["P", 0.625, 0.375, 0.2099], ["As", 0.875, 0.125, 0.2099], ["P", 0.625, 0.875, 0.2099], ["As", 0.875, 0.625, 0.2099], ["Ga", 0.0044, 0.25, 0.1679], ["Ga", 0.2456, 0.0, 0.1679], ["Ga", 0.0044, 0.75, 0.1679], ["Ga", 0.2456, 0.5, 0.1679], ["Ga", 0.5044, 0.25, 0.1679], ["Ga", 0.7456, 0.0, 0.1679], ["Ga", 0.5044, 0.75, 0.1679], ["Ga", 0.7456, 0.5, 0.1679], ["P", 0.125, 0.125, 0.1259], ["As", 0.375, 0.375, 0.1259], ["P", 0.125, 0.625, 0.1259], ["As", 0.375, 0.875, 0.1259], ["P", 0.625, 0.125, 0.1259], ["As", 0.875, 0.375, 0.1259], ["P", 0.625, 0.625, 0.1259], ["As", 0.875, 0.875, 0.1259], ["Ga", 0.0033, 0.0026, 0.0849], ["Ga", 0.2423, 0.252, 0.0835], ["Ga", 0.0063, 0.5001, 0.084], ["Ga", 0.2502, 0.7443, 0.085], ["Ga", 0.5015, 0.0024, 0.0843], ["Ga", 0.7454, 0.2502, 0.0835], ["Ga", 0.508, 0.4974, 0.083], ["Ga", 0.7449, 0.7471, 0.0836], ["P", 0.1251, 0.3767, 0.0413], ["As", 0.3722, 0.1272, 0.04], ["P", 0.1272, 0.8721, 0.0457], ["As", 0.3808, 0.6249, 0.0414], ["P", 0.6272, 0.3729, 0.0397], ["As", 0.8808, 0.1309, 0.0427], ["P", 0.6175, 0.8732, 0.0437], ["As", 0.8724, 0.617, 0.0414], ["Ga", 0.983, 0.2746, 0.9985], ["Ga", 0.255, 0.9817, 0.0042], ["Ga", 0.9914, 0.7639, 0.0067], ["Ga", 0.2622, 0.4897, 0.0013], ["Ga", 0.5146, 0.2385, 0.9989], ["Ga", 0.7485, 0.9977, 0.0081], ["Ga", 0.49, 0.7639, 0.9985], ["Ga", 0.768, 0.475, 0.9958], ["B", 0.0538, 0.9345, 0.8768], ["O", 0.1137, 0.3932, 0.9448], ["O", 0.4619, 0.2358, 0.7168], ["O", 0.3291, 0.0753, 0.812], ["O", 0.9471, 0.4601, 0.4602], ["B", 0.0404, 0.1945, 0.7905], ["O", 0.1533, 0.517, 0.8882], ["B", 0.2858, 0.8734, 0.9446], ["O", 0.4887, 0.5776, 0.7509], ["O", 0.6429, 0.7449, 0.6466], ["B", 0.0139, 0.408, 0.4894], ["O", 0.7914, 0.5989, 0.6568], ["O", 0.1934, 0.6844, 0.6034], ["B", 0.5716, 0.5749, 0.5727], ["B", 0.8577, 0.9902, 0.6834], ["B", 0.0219, 0.8779, 0.6369], ["O", 0.0869, 0.6476, 0.4378], ["Ta", 0.6339, 0.2226, 0.8215], ["B", 0.4528, 0.3192, 0.6285], ["B", 0.6398, 0.0599, 0.9452], ["O", 0.9247, 0.2292, 0.7984], ["O", 0.0923, 0.3166, 0.4805], ["B", 0.8099, 0.5205, 0.7698], ["B", 0.8887, 0.3106, 0.8274], ["O", 0.0466, 0.6602, 0.5087], ["B", 0.518, 0.8084, 0.837], ["O", 0.0611, 0.118, 0.7596], ["O", 0.1294, 0.9327, 0.6284], ["O", 0.0127, 0.4546, 0.5281], ["Ta", 0.3367, 0.7341, 0.5795], ["O", 0.2611, 0.6732, 0.7491], ["O", 0.0627, 0.123, 0.5091], ["Ta", 0.1371, 0.4046, 0.8459], ["O", 0.9997, 0.9534, 0.4691], ["O", 0.1605, 0.492, 0.8003], ["O", 0.2089, 0.575, 0.9567], ["O", 0.1417, 0.148, 0.4419], ["O", 0.4513, 0.7876, 0.7012], ["O", 0.3453, 0.3545, 0.4411], ["Ta", 0.4074, 0.7402, 0.7534], ["B", 0.5903, 0.5336, 0.496], ["O", 0.0007, 0.7653, 0.6226], ["O", 0.369, 0.1326, 0.8939], ["O", 0.3875, 0.8709, 0.6055], ["O", 0.0625, 0.8221, 0.8617], ["O", 0.2782, 0.8003, 0.9119], ["O", 0.7096, 0.0722, 0.8312], ["O", 0.5481, 0.4468, 0.473], ["O", 0.3321, 0.0791, 0.7401], ["O", 0.7634, 0.434, 0.7449], ["B", 0.0524, 0.9933, 0.5056], ["O", 0.6413, 0.8416, 0.7402], ["O", 0.2576, 0.7475, 0.8424], ["B", 0.5706, 0.2183, 0.7353], ["Ta", 0.8697, 0.8536, 0.9352], ["O", 0.1345, 0.2357, 0.8142], ["O", 0.7377, 0.9684, 0.6794], ["B", 0.9938, 0.0347, 0.7386], ["O", 0.5804, 0.1523, 0.7703], ["O", 0.9543, 0.9605, 0.8992], ["O", 0.7269, 0.5732, 0.7961], ["O", 0.6984, 0.5581, 0.9548], ["O", 0.1404, 0.2576, 0.8909], ["B", 0.9702, 0.8146, 0.7335], ["Ta", 0.5915, 0.965, 0.5169], ["B", 0.0057, 0.6802, 0.4698], ["O", 0.3799, 0.3834, 0.9789], ["Ta", 0.4332, 0.0429, 0.6122], ["B", 0.3463, 0.0185, 0.7755], ["O", 0.5999, 0.5235, 0.5373], ["O", 0.9623, 0.9588, 0.5413], ["O", 0.6225, 0.1131, 0.9828], ["O", 0.5066, 0.7202, 0.8073], ["O", 0.39, 0.4269, 0.9076], ["O", 0.123, 0.1092, 0.6694], ["B", 0.7392, 0.3636, 0.712], ["Ta", 0.0915, 0.6008, 0.7581], ["O", 0.3117, 0.3413, 0.8469], ["O", 0.8662, 0.3631, 0.9762], ["O", 0.4574, 0.6189, 0.5803], ["O", 0.4574, 0.5036, 0.8456], ["B", 0.6963, 0.6366, 0.6348], ["O", 0.5015, 0.0326, 0.5606], ["O", 0.4199, 0.4227, 0.6344], ["B", 0.1362, 0.762, 0.8355], ["O", 0.2722, 0.0845, 0.6195], ["Ta", 0.5587, 0.5338, 0.799], ["B", 0.7039, 0.1648, 0.4697], ["B", 0.4148, 0.3608, 0.9406], ["O", 0.8709, 0.8815, 0.9933], ["O", 0.6893, 0.8421, 0.4757], ["O", 0.9334, 0.9345, 0.6575], ["B", 0.3506, 0.1858, 0.7209], ["O", 0.9672, 0.3866, 0.8453], ["B", 0.1586, 0.5003, 0.93], ["B", 0.852, 0.9447, 0.5468], ["O", 0.6585, 0.5759, 0.602], ["O", 0.6389, 0.1367, 0.4341], ["O", 0.8472, 0.8026, 0.735], ["O", 0.4435, 0.8131, 0.8691], ["B", 0.0967, 0.1945, 0.4791], ["O", 0.8987, 0.063, 0.7143], ["O", 0.9951, 0.7531, 0.9503], ["O", 0.0295, 0.9185, 0.7432], ["B", 0.1021, 0.2768, 0.9307], ["O", 0.3736, 0.8987, 0.7743], ["B", 0.6731, 0.6715, 0.9439], ["B", 0.7551, 0.8513, 0.7567], ["B", 0.2322, 0.8512, 0.5004], ["B", 0.628, 0.7514, 0.4952], ["O", 0.6324, 0.6404, 0.4782], ["B", 0.3254, 0.7852, 0.8748], ["O", 0.0854, 0.7169, 0.802], ["O", 0.1394, 0.0199, 0.8662], ["O", 0.6691, 0.2645, 0.716], ["O", 0.7766, 0.9086, 0.792], ["O", 0.9717, 0.4961, 0.6673], ["O", 0.4878, 0.985, 0.4744], ["O", 0.0339, 0.719, 0.7208], ["B", 0.3929, 0.4196, 0.8663], ["O", 0.3625, 0.8584, 0.9783], ["O", 0.5113, 0.9923, 0.6594], ["O", 0.0123, 0.6067, 0.5766], ["O", 0.6939, 0.0958, 0.5033], ["O", 0.7364, 0.9824, 0.9468], ["O", 0.5621, 0.7893, 0.5276], ["O", 0.0585, 0.1943, 0.9558], ["O", 0.572, 0.733, 0.9531], ["Ta", 0.6015, 0.8643, 0.6831], ["O", 0.1624, 0.9335, 0.5182], ["O", 0.1203, 0.4791, 0.7174], ["O", 0.5727, 0.3695, 0.7935], ["O", 0.5712, 0.0761, 0.9124], ["O", 0.7578, 0.7374, 0.9196], ["Ta", 0.2469, 0.1449, 0.8569], ["B", 0.0567, 0.4276, 0.6871], ["O", 0.7794, 0.2581, 0.4648], ["B", 0.6962, 0.9558, 0.8192], ["O", 0.4871, 0.2585, 0.9383], ["O", 0.8973, 0.7282, 0.464], ["O", 0.9283, 0.5471, 0.7698], ["O", 0.4848, 0.2096, 0.62], ["O", 0.2965, 0.7743, 0.5282], ["B", 0.0682, 0.6864, 0.6006], ["B", 0.1532, 0.2231, 0.6833], ["O", 0.6063, 0.8914, 0.8358], ["O", 0.5352, 0.2356, 0.8662], ["O", 0.2092, 0.9667, 0.9506], ["O", 0.7699, 0.3149, 0.8364], ["B", 0.8504, 0.494, 0.6656], ["O", 0.2592, 0.2453, 0.7019], ["O", 0.2563, 0.8357, 0.4612], ["B", 0.4928, 0.1717, 0.9031], ["B", 0.1714, 0.0426, 0.6395], ["B", 0.0225, 0.5734, 0.5368], ["O", 0.0702, 0.3099, 0.6759], ["O", 0.7845, 0.3929, 0.6752], ["O", 0.743, 0.9276, 0.5556]]}, "definitions": "The barrier for holes is the channel's valence edge less the insulator's, and that for electrons is the insulator's conduction edge less the channel's. By our own rule, the glass's valence edge passes over one filled level for every 20 anions, which in oxides usually puts it 0.2 to 0.7 eV under the highest, and with nitrogen can put it further. Its conduction edge passes over up to as many empty levels that are spread over fewer than ten atoms.", "run_times": ["r²SCAN and HSE06 on the channel's crystal in our DFT code (8 atoms): 49 s on 16 vCPUs (AMD EPYC).", "melt, quench and vibrations of the glass with PET-MAD, 6 runs (119 atoms): 3,123 to 4,122 s each on 4 vCPUs (AMD EPYC).", "r²SCAN relaxation of the glass in our DFT code, 6 runs (119 atoms): 272 to 992 s each on 16 vCPUs (AMD EPYC, Intel Xeon).", "levels of the glass in our DFT code, once with HSE06 and twice with dielectric-dependent PBE0, 6 runs (119 atoms): 239 to 774 s each on 16 vCPUs (AMD EPYC, Intel Xeon).", "melt and quench of the insulator on the channel with PET-MAD, 10 runs (246 atoms): 1,328 to 1,884 s each on 16 vCPUs (AMD EPYC).", "r²SCAN relaxation of the stack in our DFT code, 10 runs (246 atoms): 226 to 815 s each on 16 vCPUs (AMD EPYC, Intel Xeon)."]}